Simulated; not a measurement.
{"formula": "K3CdB5O10", "space_group": "P2_1/c", "property": "electric field gradients and quadrupole couplings", "method": {"name": "r²SCAN", "program": "dft", "known_error": "In our tests on 74 crystals, 83 quadrupole couplings of various elements lay typically 10% from the measured ones, and within 25% four times in five, though small ones can be far off."}, "notes": ["The gradients are for atoms at rest. Vzz is the tensor's principal value of largest size. A coupling is the size of eQVzz/h, for the isotope's tabulated quadrupole moment Q (Stone, IAEA, INDC(NDS)-0833, 2021). A site's number counts its element's sites in the structure's order.", "The remaining notes are on the crystal's structure and ground state.", "The gap in r²SCAN is typically 20 to 30% too narrow, by our tests."], "caution": "Some of these results are doubtful; see the notes after them.", "structure": {"cell": {"a": 7.563, "b": 18.825, "c": 8.364, "beta": 120.75}, "sites": [["K", "4e", 0.1064, 0.0778, 0.132], ["K", "4e", 0.1334, 0.0636, 0.6959], ["K", "4e", 0.3076, 0.7471, 0.0735], ["Cd", "4e", 0.4113, 0.5891, 0.3638], ["B", "4e", 0.0251, 0.1858, 0.3461], ["B", "4e", 0.2748, 0.2178, -0.0123], ["B", "4e", 0.3558, 0.5718, 0.9839], ["B", "4e", 0.3765, 0.565, 0.7007], ["B", "4e", 0.4003, 0.1544, 0.5513], ["O", "4e", 0.07, 0.2415, 0.8836], ["O", "4e", 0.1619, 0.6667, 0.2866], ["O", "4e", 0.1802, 0.1372, 0.4466], ["O", "4e", 0.2748, 0.5462, 0.0815], ["O", "4e", 0.2811, 0.5457, 0.8017], ["O", "4e", 0.3275, 0.5279, 0.5452], ["O", "4e", 0.3057, 0.1477, 0.0033], ["O", "4e", 0.4298, 0.2319, 0.5656], ["O", "4e", 0.5024, 0.6246, 0.0487], ["O", "4e", 0.5067, 0.6226, 0.7608]], "relaxed_in": "r²SCAN", "starting_structure": "a measured one from the Crystallography Open Database"}, "values": {"sites": {"K1": {"Vzz_1e21_V_per_m2": -1.66, "asymmetry": 0.4, "isotope": "39K", "quadrupole_coupling_size_MHz": 2.43, "highest_NQR_line_MHz": 1.25}, "K2": {"Vzz_1e21_V_per_m2": 2.01, "asymmetry": 0.9, "isotope": "39K", "quadrupole_coupling_size_MHz": 2.93, "highest_NQR_line_MHz": 1.65}, "K3": {"Vzz_1e21_V_per_m2": -2.88, "asymmetry": 0.52, "isotope": "39K", "quadrupole_coupling_size_MHz": 4.19, "highest_NQR_line_MHz": 2.19}, "Cd": {"Vzz_1e21_V_per_m2": 7.06, "asymmetry": 0.9}, "B1": {"Vzz_1e21_V_per_m2": 2.52, "asymmetry": 0.51, "Vzz_axis": "at 88° to its shortest bond (to O)", "isotope": "11B", "quadrupole_coupling_size_MHz": 2.47, "highest_NQR_line_MHz": 1.29}, "B2": {"Vzz_1e21_V_per_m2": 2.48, "asymmetry": 0.5, "Vzz_axis": "along c", "isotope": "11B", "quadrupole_coupling_size_MHz": 2.44, "highest_NQR_line_MHz": 1.27}, "B3": {"Vzz_1e21_V_per_m2": 2.48, "asymmetry": 0.56, "Vzz_axis": "at 89° to its shortest bond (to O)", "isotope": "11B", "quadrupole_coupling_size_MHz": 2.43, "highest_NQR_line_MHz": 1.28}, "B4": {"Vzz_1e21_V_per_m2": 2.56, "asymmetry": 0.47, "Vzz_axis": "at 89° to its shortest bond (to O)", "isotope": "11B", "quadrupole_coupling_size_MHz": 2.51, "highest_NQR_line_MHz": 1.3}, "B5": {"Vzz_1e21_V_per_m2": -0.37, "asymmetry": 0.37, "Vzz_axis": "at 55° to its shortest bond (to O)", "isotope": "11B", "quadrupole_coupling_size_MHz": 0.359, "highest_NQR_line_MHz": 0.184}, "O1": {"Vzz_1e21_V_per_m2": 7.28, "asymmetry": 0.54, "isotope": "17O", "quadrupole_coupling_size_MHz": 4.51, "highest_NQR_line_MHz": 1.29}, "O2": {"Vzz_1e21_V_per_m2": -7.9, "asymmetry": 0.5, "isotope": "17O", "quadrupole_coupling_size_MHz": 4.89, "highest_NQR_line_MHz": 1.4}, "O3": {"Vzz_1e21_V_per_m2": 8.49, "asymmetry": 0.38, "isotope": "17O", "quadrupole_coupling_size_MHz": 5.25, "highest_NQR_line_MHz": 1.53}, "O4": {"Vzz_1e21_V_per_m2": 4.73, "asymmetry": 0.8, "isotope": "17O", "quadrupole_coupling_size_MHz": 2.93, "highest_NQR_line_MHz": 0.8}, "O5": {"Vzz_1e21_V_per_m2": 7.65, "asymmetry": 0.58, "isotope": "17O", "quadrupole_coupling_size_MHz": 4.73, "highest_NQR_line_MHz": 1.34}, "O6": {"Vzz_1e21_V_per_m2": -4.62, "asymmetry": 0.91, "isotope": "17O", "quadrupole_coupling_size_MHz": 2.86, "highest_NQR_line_MHz": 0.767}, "O7": {"Vzz_1e21_V_per_m2": 6.05, "asymmetry": 0.59, "isotope": "17O", "quadrupole_coupling_size_MHz": 3.74, "highest_NQR_line_MHz": 1.06}, "O8": {"Vzz_1e21_V_per_m2": 8.99, "asymmetry": 0.12, "isotope": "17O", "quadrupole_coupling_size_MHz": 5.56, "highest_NQR_line_MHz": 1.66}, "O9": {"Vzz_1e21_V_per_m2": 8.45, "asymmetry": 0.09, "isotope": "17O", "quadrupole_coupling_size_MHz": 5.23, "highest_NQR_line_MHz": 1.57}, "O10": {"Vzz_1e21_V_per_m2": 8.62, "asymmetry": 0.34, "isotope": "17O", "quadrupole_coupling_size_MHz": 5.34, "highest_NQR_line_MHz": 1.57}}}, "ground_state": {"method": "r²SCAN", "program": "dft", "energy_above_hull_meV_per_atom": 2, "magnetic_order": "none"}, "notes_on_the_results": {"notes": ["By Löwdin's projections, B1's p orbital along the axis of Vzz holds 0.58 electrons, and the two across it 0.63 each on average; B2's p orbital along the axis of Vzz holds 0.55 electrons, and the two across it 0.62 each on average; B4's p orbital along the axis of Vzz holds 0.56 electrons, and the two across it 0.63 each on average. These counts move charge from anions to cations, so they compare only between sites with like neighbours, and to about 0.03 electron. In our tests an imbalance of under 0.2 electron followed the gradient poorly.", "Where the asymmetry is near 1, Vzz's sign and axis say little."]}, "run_times": {"this_property": ["r²SCAN single point with electric field gradients (76 atoms, 48 k-points): 44 s on 16 vCPUs (AMD EPYC).", "r²SCAN single point (76 atoms, 48 k-points): 75 s on 16 vCPUs (AMD EPYC).", "Together these used 32 vCPU-minutes."]}}